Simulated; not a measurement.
{"formula": "Li3Sm2YTe6", "space_group": "C2/m", "property": "band gap", "method": {"name": "HSE06, without phonons or spin–orbit coupling, but for the values that name the coupling", "program": "our DFT code", "known_error": "In our tests on six semiconductors with 4f electrons in the core, HSE06's gap was narrower than the measured one, mostly an edge of absorption, by 0.35 eV on average and by up to 0.6."}, "notes": ["Real 4f levels can lie within the gap, and absorb light below it.", "Coordinates of k are in the reciprocal axes of the conventional cell.", "The remaining notes are on the crystal's structure and ground state.", "Sm is calculated as trivalent, with its 4f electrons held in the core, so their moment and levels are left out. Its PAW file is pslibrary's, regenerated with an added f projector that was set by agreement with VASP.", "Sm's empty 4f level may really lie below the conduction band, and narrow the gap.", "The ground state's values with spin–orbit coupling are our DFT code's without it, plus the changes that VASP finds in r²SCAN, since our DFT code can't add it with our PAW files that hold 4f electrons in the core."], "caution": "The crystal's structure or ground state is in some doubt; see the notes after the results.", "structure": {"cell": {"a": 7.564, "b": 13.102, "c": 7.471, "beta": 109.67}, "sites": [["Li", "2a", 0, 0, 0], ["Li", "4g", 0, 0.3331, 0], ["Sm", "4h", 0, 0.1667, 0.5], ["Y", "2d", 0, 0.5, 0.5], ["Te", "4i", 0.2566, 0, 0.7574], ["Te", "8j", 0.2496, 0.1646, 0.2418]], "relaxed_in": "r²SCAN+rVV10", "starting_structure": "a calculated one from the Alexandria database"}, "values": {"band_gap_eV": 1.44, "gap_type": "indirect", "valence_top_at": "Γ", "conduction_bottom_at": "zone-boundary point k = (0.5, 0.5, −0.5)", "least_direct_gap_eV": 2.15, "least_direct_gap_at": "zone-boundary point k = (0.5, 0.5, −0.5)", "band_gap_with_spin_orbit_eV": 1.18, "least_direct_gap_with_spin_orbit_eV": 2.05}, "ground_state": {"method": "r²SCAN+rVV10", "program": "our DFT code", "energy_above_hull_meV_per_atom": 1, "band_gap_eV": 1.12, "band_gap_with_spin_orbit_eV": 0.86, "magnetic_order_without_4f_moments": "none"}, "notes_on_the_results": {"notes": ["The gap with spin–orbit coupling is HSE06's, less the 0.26 eV that the coupling takes from the gap in VASP's r²SCAN on this structure. That is only an estimate, and may be too wide, since VASP's band edges weren't searched for. The least direct gap with it is estimated in the same way. The coupling can't be added in our DFT code, since our PAW files with 4f electrons in the core are only scalar-relativistic.", "The remaining notes are on the crystal's structure and ground state.", "The ground state's band edges weren't searched for again with spin–orbit coupling, so its gap with that may be too wide."]}, "run_times": {"this_property": ["Our DFT code, HSE06 single point with band energies (12 atoms, 40 k-points, bands at 2 k-points): 2.5 min on 16 vCPUs (Intel Xeon)."]}}